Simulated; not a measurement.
{"step": "Al(C2H5)3* + TiCl4* → Al(C2H5)3Cl* + TiCl3*", "face": "Al₃Ti(110)", "about": "Part of a network of reactions for the thermal atomic layer deposition of Al3Ti on itself. The slab was cut from the crystal at rev-vdW-DF2's lattice (a = 3.833, c = 8.610 Å), and is 8.1 Å thick, with its lowest 57% of atoms held and Al outermost. In rev-vdW-DF2 it had the lowest surface energy of 23 endings of 9 low-index faces that aren't polar, each in its smallest cell, at chemical potentials midway between those of the film's equilibria with its two neighbouring solids. In rev-vdW-DF2's tests of this slab with Cl, CO and an adatom, a finer k-mesh than the energies' moved an energy of adsorption by up to 0.03 eV (1.9%), a wider cell (where the site was the same) by 0.007 eV (0.5%), and more held layers by 0.07 eV (4.5%), where the percentages are of those energies' mean size.", "method": "Plane-wave PAW DFT in our DFT code. rev-vdW-DF2 made the structures and vibrations, from starts that learned potentials proposed, and r²SCAN+rVV10, optB88-vdW and RPBE are single points on those structures. optB88-vdW is close kin to rev-vdW-DF2, so their agreement shows little, and RPBE has no dispersion, so it binds large fragments too weakly. A star marks what is adsorbed. Each fragment is alone in its cell on a clean face, where a film that grows is crowded and rough. Energies are electronic, with no zero-point energy unless they say so. The slab is Al88Ti24, with its lowest 64 atoms held, in a cell of 1.87 nm² by 27.5 Å, with a dipole correction. Its k-mesh is 2×2 shifted for structures and 2×2 shifted for energies, which are extrapolated from a Gaussian smearing of 0.2 eV. Each energy had a search for lower electronic states. rev-vdW-DF2's also tested for a magnet, and the other methods have spin only where it found one. Wavenumbers are with the slab held still, so by the reduced mass the stretch of a bond to one of its atoms is too low, by up to about half where that atom is much the lighter. Reactants and products are each at their lowest found, and apart, from runs that aren't among those timed here. For a metal complex that any cycle doses, a whole silane, H2, O2, O3 and N2O, that is only among the forms in which it lands from the gas. Atoms count as bonded within 1.22 times the sum of their covalent radii plus 0.1 Å, and hollows of different stacking aren't told apart.", "search": "The learned potential PET-MAD began 18 scans and 40 guesses with the bonds half made, and refined the lowest, which it also tried at 24 other places. Another learned potential climbed from 32 copies of the lowest tops. DFT tried 2 of the lowest paths, and a lower one may exist. Moves between sites and conformers are taken to be faster than the step. One calculator jumped between all these structures, which is the likely cause of any warning on its trajectory's energy.", "known_errors": ["Against 15 barriers of small molecules on Ru, Rh, Ir and NiAl, derived from measurements (three are those of functionals that match molecular beams, one of them RPBE), the mean absolute error was 0.41 eV (46% of the mean size) in rev-vdW-DF2, 0.50 (55%) in r²SCAN+rVV10, 0.35 (39%) in optB88-vdW and 0.16 (18%) in RPBE. On average rev-vdW-DF2 put the 7 from the gas 0.56 eV (77%) too low, the 5 splittings on the surface 0.29 eV (31%) too low and the 3 recombinations 0.28 eV (22%) too high. In rev-vdW-DF2, 29 differences between them of over 0.2 eV (0.87 on average) were 58% off, and 86% had the right sign. So rev-vdW-DF2 missed our pass mark (0.2 eV and 25%, with differences under 50% off and 85% right in sign). RPBE met it. Trends between faces are barely tested. No measured case had a halogen, a precursor or a large ligand, or was on Mo or a silicide.", "In all 26 whole reactions that were checked against tabulated enthalpies (of metal halides, carbonyls and RuO₄), all four methods put the way from the gaseous precursor to the film too far uphill, by a mean 1.6 to 1.9 eV a molecule (47% to 57% of the mean size). Their spread doesn't show this error, and how it's shared among the steps is unknown.", "A random 162 steps were searched again on PET-MAD alone, about three times as hard and from another seed. In rev-vdW-DF2 its top was over 0.1 eV lower (about 14% of a typical barrier) in 24, and that much higher in 11. Only 10 of the lower ones were converged saddles that lead to the products, and those were at most 0.5 eV lower.", "As a test of the program alone, VASP made r²SCAN+rVV10 single points on the same structures for 1099 steps of smaller fragments without spin. Its barriers differed from our DFT code's by a mean 0.004 eV (0.6% of their mean size), and by at most 0.03."], "outcome": "On the lowest proposed path DFT couldn't converge this step's saddle, so the barrier is only an estimate, which may be too high or too low. The top is no stationary point: DFT relaxed it with its reacting coordinates held where PET-MAD's path was highest, and with springs on any other bond within the adsorbate that was about to part. ", "in_rev-vdW-DF2": {"apart": {"TiCl4*": "Ti to 4 Al and 1 Ti; Cl to 1 Al (×4)", "Al(C2H5)3Cl*": "C to 1 Al; Cl to 1 Al", "TiCl3*": "Ti to 4 Al and 1 Ti; Cl to 1 Al (×3)"}, "at_the_top": {"bonds_to_the_slab_Å": {"Al1–Al(s)": [2.8], "C2–Al(s)": [2.17], "Ti23–Ti(s)": [2.67], "Ti23–Al(s)": [2.86, 2.93, 2.94, 3.0], "Cl24–Al(s)": [2.36], "Cl25–Al(s)": [2.39], "Cl26–Al(s)": [2.54], "Cl27–Al(s)": [2.31]}, "own_bonds_Å": {"Al1–C2": 2.41, "C2–C5": 1.54, "Al1–C9": 2.0, "C9–C12": 1.53, "Al1–C16": 1.98, "C16–C19": 1.53, "Ti23–Cl24": 2.46, "Ti23–Cl25": 2.4, "Ti23–Cl26": 2.33, "Al1–Cl27": 2.55}, "bader_charge_e": -2.12, "bader_charges_e": {"Al1": 2.09, "C2": -0.84, "C5": 0.03, "C9": -0.65, "C12": 0.03, "C16": -0.63, "C19": 0.03, "Ti23": 1.16, "Cl24": -0.76, "Cl25": -0.76, "Cl26": -0.71, "Cl27": -0.86}, "work_function_eV": {"clean": 4.31, "with_it": 4.46}, "d_band_centre_of_the_bonded_atoms_when_clean_eV": 1.23, "moment_of_the_cell_μB": 0.54, "largest_move_of_a_slab_atom_Å": 0.23, "wavenumbers_cm-1": "70i 26 48 55 62 71 72 80 83 99 108 114 116 125 129 135 140 155 157 172 177 183 202 226 236 249 255 262 267 285 290 306 338 348 510 530 566 622 646 888 902 905 932 942 945 970 992 1015 1156 1168 1173 1208 1216 1220 1350 1355 1359 1359 1383 1399 1420 1430 1435 1441 1443 1449 2799 2875 2894 2903 2907 2910 2924 2932 2953 2954 2959 2960 2977 2995 3009", "structure_Å": "Al1 0.00 0.00 2.59; C2 2.04 1.23 2.21; H3 2.80 1.65 1.51; H4 2.59 0.40 2.68; C5 1.75 2.36 3.21; H6 2.70 2.77 3.59; H7 1.18 2.03 4.09; H8 1.20 3.19 2.74; C9 -1.26 1.42 3.21; H10 -1.00 2.38 2.74; H11 -1.00 1.55 4.28; C12 -2.77 1.19 3.09; H13 -3.07 1.07 2.04; H14 -3.35 2.03 3.50; H15 -3.09 0.28 3.62; C16 0.97 -1.22 3.82; H17 0.20 -1.62 4.50; H18 1.64 -0.61 4.45; C19 1.74 -2.38 3.19; H20 1.07 -3.04 2.62; H21 2.51 -2.03 2.47; H22 2.26 -3.00 3.93; Ti23 -6.00 -1.76 1.41; Cl24 -8.23 -2.15 2.39; Cl25 -5.99 0.42 2.40; Cl26 -5.21 -3.75 2.32; Cl27 -1.65 -1.92 2.29; Al(s) 1.27 0.80 0.23; Ti(s) -5.93 -1.77 -1.26; Al(s) -8.38 -2.63 0.08; Al(s) -3.54 -0.91 -0.07; Al(s) -6.14 -4.34 0.03; Al(s) -5.65 0.84 0.08; Al(s) -1.38 -2.63 0.10"}}, "notes": ["Al(C2H5)3* has no energy, as it relaxed to Al(C2H5)* + 2 C2H5*.", "Whatever has over nine atoms other than H is in a wider cell than the rest. Each energy is taken against its own cell's clean slab."], "doubts": ["Some of these results are doubtful; see the notes after them."], "notes_on_the_results": {"doubts": ["TiCl3* has a moment in r²SCAN+rVV10 that differs from rev-vdW-DF2's by over 2 μB, so that energy may include the slab's own magnetism."]}, "run_times": ["a search for a fragment's poses with the learned potential PET-MAD (134 atoms): 2,201 s on 16 vCPUs (AMD EPYC).", "a search for a step's saddles with the learned potential PET-MAD (139 atoms): 2,607 s on 16 vCPUs (Intel Xeon).", "rev-vdW-DF2 search for a saddle and its ends in our DFT code, with the learned potential PET-MAD choosing the steps (139 atoms): 10,250 s on 16 vCPUs (AMD EPYC).", "rev-vdW-DF2 relaxation of a slab in our DFT code (112 atoms): 39 s on 16 vCPUs (AMD EPYC).", "rev-vdW-DF2 single point on a slab in our DFT code, with a search for lower electronic states, 3 runs (112 to 139 atoms): 21 to 289 s each on 16 vCPUs (AMD EPYC).", "r²SCAN+rVV10 single point on a slab in our DFT code, with a search for lower electronic states, 2 runs (112 to 139 atoms): 121 to 4,609 s each on 16 vCPUs (AMD EPYC, Intel Xeon).", "optB88-vdW single point on a slab in our DFT code, with a search for lower electronic states, 2 runs (112 to 139 atoms): 41 to 341 s each on 16 vCPUs (AMD EPYC).", "RPBE single point on a slab in our DFT code, with a search for lower electronic states, 2 runs (112 to 139 atoms): 27 to 433 s each on 16 vCPUs (AMD EPYC, Intel Xeon).", "searches for saddles and their ends with a learned potential, and not DFT (139 atoms): 34 s on one shared H100.", "rev-vdW-DF2 force constants of an adsorbate by finite differences in our DFT code, 5 runs (139 atoms): 918 to 2,759 s each on 16 vCPUs (AMD EPYC, Intel Xeon)."]}